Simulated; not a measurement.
{"formula": "TlMoF6", "space_group": "C2/m", "property": "band gap", "method": {"name": "HSE06, without phonons or spin–orbit coupling", "program": "dft", "known_error": "In our one test on a magnet of a 4d or 5d metal HSE06's gap was about 2 eV wider than the measured one, and in 44 magnetic insulators of 3d metals it missed by 0.7 eV on average."}, "notes": ["Spin–orbit coupling, which is left out, may narrow this gap.", "In our tests on 202 insulators with thallium, it took 0.15 eV off the gap in the median, and up to 1.0.", "An atomic sphere holds only a third to three quarters of a 4d or 5d ion's spin.", "Coordinates of k are in the reciprocal axes of the conventional cell.", "The remaining notes are on the crystal's structure and ground state.", "The gap in r²SCAN+U may be too narrow, but a U on Mo or W can also open a gap in a crystal that is really a metal.", "r²SCAN+U can choose the wrong magnetic order, or give one to a crystal that really has none.", "A U can give moments to a compound with one d electron that really has none, as it does the metal SrVO₃, and VO₂, whose ions really pair.", "With a U, an order of the d orbitals can distort a crystal far more than it really does."], "caution": "The crystal's structure or ground state is in some doubt; see the notes after the results.", "structure": {"cell": {"a": 6.875, "b": 7.851, "c": 5.019, "beta": 101.13}, "sites": [["Tl", "2a", 0, 0, 0], ["Mo", "2d", 0, 0.5, 0.5], ["F", "4i", 0.2396, 0, 0.5816], ["F", "8j", 0.0847, 0.3279, 0.7568]], "relaxed_in": "r²SCAN+U (U = 2.7 eV on Mo)", "starting_structure": "a calculated one, made by putting other elements into a structure from the Materials Project or the Crystallography Open Database and relaxing it with the learned potential PET-OMat"}, "values": {"band_gap_eV": 2.06, "gap_type": "direct", "valence_top_at": "zone-boundary point k = (0.5, 0.5, −0.5)", "conduction_bottom_at": "zone-boundary point k = (0.5, 0.5, −0.5)", "least_direct_gap_eV": 2.06, "band_gap_with_spin_orbit_eV": null, "sizes_of_the_largest_moments_within_atomic_spheres_μB": {"Mo": 0.53}}, "ground_state": {"method": "r²SCAN+U", "program": "dft", "energy_above_hull_meV_per_atom": 6, "band_gap_eV": 1.53, "band_gap_with_spin_orbit_eV": 1.5, "magnetic_order": "ferromagnetic", "kind_of_order_is_decided_in_this_method": false}, "notes_on_the_results": {"notes": ["Both edges belong to the majority spin.", "The valence bands are as high at a point near k = (0.48, 0, −0.56), to within 0.01 eV.", "The conduction bands are as low at the zone-boundary point k = (0, 0, 0.5), to within 0.01 eV.", "HSE06 with spin–orbit coupling isn't set up here for magnets. The change that the coupling makes in r²SCAN+U would leave a gap of 2.03 eV, but what it does to this partly filled shell there needn't hold in HSE06.", "The remaining notes are on the crystal's structure and ground state.", "The crystal's relaxation began in space group R-3m with 8 atoms in the primitive cell, and didn't keep that symmetry.", "The crystal lies 6 meV per atom above another structure of this formula, one built by analogy with a form of KCrF₆, in space group P-1.", "The magnetic order is undecided, since the lowest states are too close to rank with confidence.", "The gap depends on the order: in r²SCAN+U and on the same k-points, another state, with opposed spins and no net moment, has a gap that is 0.14 eV wider."]}, "run_times": {"this_property": ["HSE06 single point with band energies (8 atoms, 54 k-points, bands at 6 k-points, spin-polarised): 29 s on 16 vCPUs (Intel Xeon)."]}}